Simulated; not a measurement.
{"formula": "ScNi2B2", "space_group": "C2/c", "property": "electric field gradients and quadrupole couplings", "method": {"name": "r²SCAN", "program": "our DFT code", "known_error": "In our tests on 74 crystals, 83 quadrupole couplings of various elements lay typically 10% from the measured ones, and within 25% four times in five, though small ones can be far off."}, "notes": ["The gradients are for atoms at rest. Vzz is the tensor's principal value of largest size. A coupling is the size of eQVzz/h, for the isotope's tabulated quadrupole moment Q (Stone, IAEA, INDC(NDS)-0833, 2021).", "The gradient at Ni is less sure than the known error says. In our repeats of gradients over 0.3 × 10²¹ V/m² that passed our other checks, our DFT code's and VASP's sizes differed by over a quarter at 17 of 48 sites of Ni and 12 of 44 of Ir, against 4% of all others."], "caution": "Some of these results are doubtful; see the notes after them.", "structure": {"cell": {"a": 8.219, "b": 4.852, "c": 6.836, "beta": 126.27}, "sites": [["Sc", "4e", 0, 0.1324, 0.25], ["Ni", "8f", 0.179, 0.3461, 0.7978], ["B", "8f", 0.1, 0.4189, 0.0177]], "relaxed_in": "r²SCAN", "starting_structure": "a guess, made by putting other elements into another crystal's structure, and relaxing or resizing it with learned potentials"}, "values": {"sites": {"Sc": {"Vzz_1e21_V_per_m2": 3.33, "asymmetry": 0.27, "isotope": "45Sc", "quadrupole_coupling_size_MHz": 17.7, "highest_NQR_line_MHz": 3.76}, "Ni": {"Vzz_1e21_V_per_m2": -2.39, "asymmetry": 1.0, "isotope": "61Ni", "quadrupole_coupling_size_MHz": 9.34, "highest_NQR_line_MHz": 5.39}, "B": {"Vzz_1e21_V_per_m2": 0.96, "asymmetry": 0.6, "Vzz_axis": "at 84° to its shortest bond (to B)", "isotope": "11B", "quadrupole_coupling_size_MHz": 0.943, "highest_NQR_line_MHz": 0.499}}}, "ground_state": {"method": "r²SCAN", "program": "our DFT code", "energy_above_hull_meV_per_atom": 50, "magnetic_order": "none"}, "notes_on_the_results": {"notes": ["By Löwdin's projections, B's p orbital along the axis of Vzz holds 0.93 electrons, and the two across it 0.99 each on average. These counts move charge from anions to cations, so they compare only between sites with like neighbours, and to about 0.03 electron. In our tests an imbalance of under 0.2 electron followed the gradient poorly.", "At Sc and Ni, a coarser mesh of k-points may change the gradient by up to a quarter, or by 0.04 × 10²¹ V/m² where it is small.", "Where the asymmetry is near 1, Vzz's sign and axis say little.", "The remaining notes are on the crystal's structure and ground state.", "Another structure of this formula, one from Alexandria in space group I4/mmm, lies 33 meV per atom below the crystal."]}, "run_times": {"this_property": ["Our DFT code, r²SCAN single point with electric field gradients, 2 runs (10 atoms): 10 s (1,690 k-points) and 62 s (3,468 k-points) on 16 vCPUs.", "Our DFT code, r²SCAN single point (10 atoms, 847 k-points): 8 s on 16 vCPUs (AMD EPYC).", "Together these used 21 vCPU-minutes."]}}